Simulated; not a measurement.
{"formula": "ZnWO4", "space_group": "P2/c", "property": "relaxed structure and ground state", "method": {"name": "PBE", "program": "VASP 6.6.1", "in_general": "The crystal is relaxed with density functional theory in VASP, a plane-wave PAW code, using PBE, a GGA functional, with spin. DFT starts from a learned potential's guess (PET-MAD or PET-OMat) where that lies near the starting structure, and from the starting structure too where the guess goes far. A few collinear magnetic orders are tried wherever a moment survives, and the relaxation keeps the starting symmetry unless such an order lowers it. All this is at 0 K, for perfectly ordered crystals, without zero-point energy, spin–orbit coupling, a Hubbard U or long-range dispersion forces. VASP gives the energies, forces and stresses, and our own optimiser moves the atoms and the cell, with the stress corrected for the finite cutoff."}, "values": {"volume_Å3_per_atom": 11.39, "density_g_per_cm3": 7.61, "formation_energy_eV_per_atom": -1.924, "band_gap_eV": 2.88, "least_direct_gap_eV": 2.9, "magnetic_order": "none"}, "structure": {"cell": {"a": 4.735, "b": 5.815, "c": 4.965, "beta": 90.83}, "sites": [["Zn", "2e", 0, 0.1812, 0.25], ["W", "2f", 0.5, 0.6809, 0.25], ["O", "4g", 0.2443, 0.1269, 0.5975], ["O", "4g", 0.2851, 0.3941, 0.0629]], "relaxed_in": "PBE", "starting_structure": "a measured one from the Crystallography Open Database", "before_relaxation": {"space_group": "P2/c", "cell": {"a": 4.699, "b": 5.729, "c": 4.937, "beta": 90.61}, "sites": [["Zn", "2e", 0, 0.184, 0.25], ["W", "2f", 0.5, 0.6826, 0.25], ["O", "4g", 0.2435, 0.1223, 0.6004], ["O", "4g", 0.2831, 0.3949, 0.0637]]}}, "measured": ["Measured at 293 K: a = 4.699 Å, b = 5.729 Å, c = 4.937 Å and β = 90.61° (Acta Chemica Scandinavica, 1999; COD 1520641). The relaxed volume is 2.9% larger. In the measured cell, the relaxed fractional coordinates put every atom within 0.03 Å of its measured place."], "notes_on_the_results": {"notes": ["Relaxed ZnWO₄: space group P2/c, 12 atoms in the primitive cell, 11.39 Å³ per atom, 7.61 g/cm³", "Neighbours: Zn has 6 O (2 at 2.06, 2 at 2.09 and 2 at 2.27 Å) [ZnO₆ octahedron, angles 76 to 106°]. W has 6 O (2 at 1.81, 2 at 1.92 and 2 at 2.16 Å) [WO₆ octahedron, uneven bonds, angles 74 to 104°]. O1 has 1 W at 1.81 Å and 2 Zn at 2.09 and 2.27 Å. O2 has 2 W at 1.92 and 2.16 Å and 1 Zn at 2.06 Å. The shortest W–W distance is 3.25 Å, Zn–Zn 3.26 Å and Zn–W 3.50 Å.", "Formation energy: −1.924 eV per atom, from hcp Zn (space group P6_3/mmc), bcc W (space group Im-3m) and O₂ molecules.", "Magnetism: no moments survive from a start with parallel spins.", "Band gap (PBE): 2.88 eV, indirect, from a point near k = (0.04, 0.19, −0.27) to the zone-boundary point k = (0, 0.5, 0). The least direct gap is 2.90 eV, at the zone-boundary point k = (0, 0.5, 0). Here k is in the reciprocal axes of the conventional cell."]}, "run_times": {"this_calculation": ["VASP, PBE single point, 2 runs (12 atoms): 33 s (36 k-points, spin-polarised, light settings) and 76 s (144 k-points) on 16 vCPUs (AMD EPYC).", "The learned potential PET-OMat, finite-difference Hessian to precondition DFT's relaxation (12 atoms): 12 s on 4 vCPUs (AMD EPYC).", "VASP, PBE relaxation (12 atoms, 36 k-points, 3 steps): 46 s on 16 vCPUs (AMD EPYC).", "VASP, PBE single point with band energies (12 atoms, 72 k-points, bands at 233 k-points): 3.2 min on 16 vCPUs (AMD EPYC).", "Together these used 93 vCPU-minutes."]}}